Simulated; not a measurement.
{"formula": "Cs2LiAl3F12", "space_group": "R-3m", "property": "point defect", "of": {"defect": "interstitial F"}, "method": {"name": "r²SCAN supercell at one k-point, searched from several starting structures in PBEsol, relaxed in VASP, given its energies by single points in our DFT code, corrected for its size, and set against HSE06's band edges", "program": "VASP 6.6.1 for the supercells' structures, with our DFT code for their energies, our DFT code for the band edges and the permittivity, and pydefect 0.10.1 for the correction", "known_error": "This sort of defect wasn't checked systematically, but donors' levels deeper than 0.1 eV were 0.4 eV from measured ones on average, and anion vacancies' 0.6 eV; formation energies were 0.5 eV off for Schottky and Frenkel pairs, nearly all in halides, and a like calculation of neutral oxygen vacancies was 0.8 eV off. All those tests but the oxygen vacancies' had VASP's energies for the supercells, and not our DFT code's. The cells weren't relaxed again in our DFT code, which would usually change the energies only slightly. A capture's relaxation and emission peak are more sensitive to that."}, "notes": ["Charges from +1 to −1 were calculated, in a supercell of 72 atoms whose images lie 9.9 Å apart. There, at one mean-value k-point, away from Γ, VASP relaxed eleven defect structures with PBEsol, and then, with r²SCAN, the best at each charge that the defect held. A relaxation stops, often at its first step in the second functional, once it is predicted to gain under 4 meV more in the first or 8 meV in the second, and that gain is counted. One that runs out of steps may have up to 50 meV left. The size correction (after Kumagai and Oba) uses a static permittivity of 5.5 to 8.2 by axis.", "The remaining notes are on the crystal's structure and ground state.", "The gap of a halide in r²SCAN is typically 25 to 35% too narrow, by our tests."], "caution": "Some of these results are doubtful; see the notes after them.", "values": {"host_band_gap_eV": 9.62, "stable_charges": [1, 0, -1], "transition_levels": [{"charges": "+1/0", "above_valence_band_eV": 1.73, "below_conduction_band_eV": 7.89}, {"charges": "0/-1", "above_valence_band_eV": 2.89, "below_conduction_band_eV": 6.73}], "formation_energy_with_fermi_level_at_valence_band_top_eV": {"+1": 0.93, "0": 2.66, "-1": 5.55}, "formation_energy_with_fermi_level_in_mid_gap_eV": 0.74, "growth_for_these_energies": {"favours_the_defect": "most", "chemical_potentials_from_elements_at_0_K_eV": {"F": -1.09}, "in_equilibrium_with": ["F₂ gas at 1000 K and 1 bar"]}, "opposite_growth": {"chemical_potentials_from_elements_at_0_K_eV": {"F": -5.27}, "in_equilibrium_with": ["elemental Al", "solid Cs₂LiAlF₆ from the Materials Project"], "adds_to_formation_energy_eV": 4.18}, "unpaired_electrons": {"+1": null, "0": 1, "-1": 0}, "capture_of_a_carrier": {"charge_before": 0, "captures": "electron", "zero_phonon_line_eV": 6.73, "relaxation_energy_eV": 3.71, "mean_phonon_energy_meV": null, "huang_rhys_factor": null, "classical_barrier_to_nonradiative_capture_eV": null, "emission_peak_if_radiative_eV": 3.02, "emission_width_at_300_K_eV": 1.14}}, "structure": {"cell": {"a": 6.974, "c": 17.488}, "sites": [["Cs", "6c", 0, 0, 0.373], ["Li", "3a", 0, 0, 0], ["Al", "9d", 0.5, 0, 0.5], ["F", "18h", 0.1255, 0.8745, 0.1821], ["F", "18h", 0.1385, 0.8615, 0.9317]], "relaxed_in": "r²SCAN", "starting_structure": "a measured one from the Crystallography Open Database"}, "ground_state": {"method": "r²SCAN", "program": "our DFT code", "energy_above_hull_meV_per_atom": 0, "magnetic_order": "none"}, "notes_on_the_results": {"notes": ["Aligned by the mean electrostatic potential, HSE06's valence-band top lies 1.13 eV below r²SCAN's, and its conduction-band bottom 0.17 eV above r²SCAN's, whose gap is 8.31 eV with the supercell's settings. Unless it is said below, a deep level stays put while those edges move, so its depth changes by that edge's shift.", "The formation energies and levels are from single points in our DFT code with r²SCAN, at the same k-point, on the structures that VASP relaxed: the perfect cell's and the defect's at charges of +1, 0 and −1. The elements' energies are our DFT code's too, as the chemical potentials are. The structures, the spins, the orbitals that decide which states count and the relaxation that follows a capture are VASP's. So are r²SCAN's own gap and band edges above, and the energy by which the perfect crystal traps a carrier, which therefore compares only roughly with the energies here.", "At a charge of −1, it has 3 Al at 1.95 Å and 3 F at 2.17 Å. At a charge of 0, with one unpaired electron and 59% of the atoms' spin on one F, it has 1 Li at 1.84 Å and 2 F at 1.99 Å. At a charge of +1, with two unpaired electrons and 91% of the atoms' spin on three F, it has 2 F at 1.93 Å.", "From its element at 0 K, whatever else that would form, it costs 1.09 eV less.", "At a charge of 0 the defect can capture an electron from the conduction-band bottom, which frees 6.73 eV. The atoms then rearrange, by 14.6 amu^½ Å in mass-weighted distance, and give 3.71 eV to phonons, so the emission peaks at 3.02 eV. Of that relaxation, 0.69 eV is the correction for the cell's size, mostly for the ions' polarisation beyond it. The motion and its forces are only those within the cell. An atom moves by 1.5 Å or more, so that distance is too long if a like site lies nearer. By the forces that set off that motion, the phonons' mean energy is 44 meV, and so the Huang–Rhys factor is 84. That makes the band 0.95 eV wide at half its height in the cold, and 1.14 eV at 300 K. The two states' parabolas cross 0.62 eV up, which is the classical barrier to capture without light. Any error in HSE06's gap passes into these energies. One pair of parabolas doesn't describe so long a move, so the phonons' energy, the Huang–Rhys factor and the barrier can't be trusted. In our tests in GaN, this method's emission peaks were 0.15 to 0.9 eV too low.", "The spin isn't settled, since with no unpaired electrons the charge of +1 lies only about 0.06 eV higher than with two.", "F₂ is taken as no richer than at 1000 K and 1 bar, and all else is at 0 K. With the Fermi level less than 4.07 eV below the conduction-band bottom its energy is below zero, so it would form until it had pushed the Fermi level back.", "By this method, the last hole at a charge of +1 is bound hardly more deeply, if at all, than one that traps itself in the perfect crystal, which gains 1.86 eV with its self-interaction avoided. So it may belong or pass to the host, and that charge may not be stable. Each charge's spin was chosen at a k-point that splits degenerate levels, and in PBEsol unless another came close there, so a higher one may be the true one. Only its likeliest places were calculated, so a lower one may have been missed. Only the nearest neighbours are listed, so longer bonds may be left out. HSE06 often makes so wide a gap too narrow, by a few tenths of an eV or, in the widest, by over 2 eV, so levels may lie further from one edge or both than is given, and one just inside the true gap may be missed. The edges' error also passes into the formation energies of charged states, and of those with a shallow or localised carrier."]}, "run_times": {"this_property": ["Our DFT code, r²SCAN single point (18 atoms, 50 k-points): 7 s on 4 vCPUs (AMD EPYC).", "Our DFT code, HSE06 single point with band energies (18 atoms, 3×3×3 k-mesh, bands at 1 k-point): 25 s on 16 vCPUs (AMD EPYC).", "Our DFT code, r²SCAN single point with band energies (18 atoms, 108 k-points, bands at 4 k-points): 10 s on 4 vCPUs (AMD EPYC).", "Our DFT code, r²SCAN DFPT Γ-point phonons, permittivity and Born charges with their ground state (18 atoms, 50 k-points, further k-points of its own for the field's response): 27 s on 16 vCPUs (AMD EPYC).", "pydefect, finite-size charge corrections, 16 runs: 2 to 4 s each on 4 vCPUs (Intel Xeon), summing to 36 s.", "Our DFT code, r²SCAN single point, 4 runs (1 k-point): from 21 s (73 atoms, charged cell) to 42 s (73 atoms, spin-polarised, charged cell) on 4 vCPUs (Intel Xeon), summing to 2.3 min.", "Its runs, timed or not, include those on the perfect crystal, and any on an element, but not those behind its hull of competing phases."]}}